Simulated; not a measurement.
{"formula": "CsAl(NH2)4", "space_group": "P4/n", "property": "lattice thermal conductivity", "of": {"temperature_K": 600}, "method": {"name": "the phonons' Boltzmann equation with three-phonon, four-phonon and isotope scattering, and wave-like tunnelling between branches, on forces from r²SCAN+rVV10", "program": "The DFT code, phono3py 4.13 and FourPhonon 1.3, with our own scripts for the force constants", "known_error": "In our tests near 300 K, some in PBEsol, crystals that were too anharmonic for this method or had imaginary modes came out at 0.3 to 4 times the measured value."}, "notes": ["Wavevectors q are in the reciprocal axes of the conventional cell.", "The remaining notes are on the crystal's structure and ground state.", "The gap in r²SCAN+rVV10 is typically 20 to 30% too narrow, by our tests."], "caution": "Some of these results are doubtful; see the notes after them.", "values": {"conductivity_W_per_m_K": null}, "structure": {"origin_choice": 2, "cell": {"a": 7.389, "c": 5.212}, "sites": [["Cs", "2c", 0.25, 0.25, 0.2491], ["Al", "2a", 0.25, 0.75, 0], ["N", "8g", 0.0762, 0.6698, 0.2283], ["H", "8g", 0.0345, 0.4095, 0.7959], ["H", "8g", 0.0702, 0.7283, 0.404]], "relaxed_in": "r²SCAN+rVV10", "starting_structure": "a measured one from the Crystallography Open Database"}, "ground_state": {"method": "r²SCAN+rVV10", "program": "dft", "energy_above_hull_meV_per_atom": 0, "magnetic_order": "none"}, "notes_on_the_results": {"notes": ["The conductivity isn't settled, since at 600 K the calculated widths of its phonons are on average 96.2% of their frequencies, counting none as over 100%, and we trust this perturbation theory only up to 8%. Without four-phonon scattering, whose calculated rates are unsure once they are so high, the mean width would be 23.6%. The fitted force constants give no imaginary phonon.", "The solution itself came to 3.71 W/(m K), as a mean over directions. That and the figures below may be far off, and count as no values. In our tests, crystals that were too anharmonic mostly came out at 0.4 to 0.9 times their measured conductivities, but CuI at 4 times. The force constants were fitted to the forces in 50 randomly displaced supercells, with Born charges found by perturbation theory with r²SCAN.", "By direction, the solution came to 3.19 W/(m K) in the plane of a and b, and 4.74 along c.", "The heat capacity is 2.78 MJ/(m³ K). In displacements as large as classical thermal motion's, the cubic forces are 27% of the harmonic ones. The strongest bonds set that figure, which says little of a loosely held atom. Over all the modes, most of which carry little heat, the phonons' widths are on average 96.2% of their frequencies, and would be 23.6% without four-phonon scattering. Four-phonon collisions make 86% of the scattering of those that carry the heat.", "Half of the heat is carried by phonons below 26 cm⁻¹, and nine tenths below 49, in a spectrum that reaches 3557 and whose widest gap runs from 1607 to 3458. Half is carried by free paths of over 0.94 nm, in modes that hold 0.19% of the heat capacity. Half is carried by phonons that are faster than 2.0 km/s, and half by those that live longer than 0.39 ps. These medians follow whichever modes still carry the heat, so more scattering can raise them.", "By frequency, in steps of 20 cm⁻¹ from zero, the shares of the heat are 34, 47, 11, 0, 1, 1 and 1%, with 5% above 140. By branch, counted from the lowest at each wavevector, the first 6 carry 41, 32, 17, 1, 1 and 0%, and the other 78 together 8%.", "These are the 8 modes with the largest shares of the heat on this mesh of 225 wavevectors, each with its number of equivalent wavevectors, its frequency, speed and lifetime, and their joint share: branch 1 at q = (1/5, 0, 0), ×4, 19 cm⁻¹, 2.0 km/s, 1.4 ps, 15.8%; branch 2 at q = (1/5, 0, 0), ×4, 20 cm⁻¹, 2.4 km/s, 0.95 ps, 14.4%; branch 3 at q = (1/5, 0, 0), ×4, 32 cm⁻¹, 3.3 km/s, 0.31 ps, 9.2%; branch 1 at q = (1/5, 0, 1/9), ×8, 20 cm⁻¹, 1.7 km/s, 0.52 ps, 6.0%; branch 1 at q = (1/5, 1/5, 0), ×4, 26 cm⁻¹, 2.4 km/s, 0.48 ps, 5.8%; branch 2 at q = (1/5, 1/5, 0), ×4, 27 cm⁻¹, 1.9 km/s, 0.58 ps, 4.7%; branch 3 at q = (1/5, 1/5, 0), ×4, 44 cm⁻¹, 2.6 km/s, 0.24 ps, 3.5%; branch 1 at q = (1/5, 1/5, 1/9), ×8, 27 cm⁻¹, 1.6 km/s, 0.31 ps, 3.1%. The modes nearest Γ also stand for the longer waves that the mesh misses, so their shares, and those of the lowest frequencies, depend on the mesh. The four-phonon rates are sampled at random, so the lifetime and share of a mode that is scattered mostly that way can be far off.", "It would be 6% higher without four-phonon scattering, the same with one isotope of each element, and the same by relaxation times. Tunnelling between modes gives 99% of it, or 3.7 W/(m K), which is left out of the shares of the heat above. In grains of 100 nm, whose walls scatter every phonon, it is 3.71 W/(m K), or 100% as much. That includes 3.7 W/(m K) of tunnelling, which was calculated again with the walls' scattering added to the modes' widths. Of the heat in those grains, tunnelling aside, half is carried below 26 cm⁻¹ and nine tenths below 49, and the lowest three branches carry 90%. With tunnelling, the conductivity within such a grain is 3.19 W/(m K) along a, 3.19 along b and 4.74 along c. Tunnelling isn't calculated again for the mean values without four-phonon scattering and with one isotope of each element, but is held at 3.7 W/(m K).", "By the fitted force constants, the lowest optical mode at Γ is 50 cm⁻¹, moving the atoms mostly perpendicular to c, with 89% of its kinetic energy on Cs; and the lowest mode of the waves that double the cell, at A, is 36 cm⁻¹, moving the atoms mostly along c, with 92% of its kinetic energy on Cs. Under 40 cm⁻¹ the fit can be off by tens of cm⁻¹, and can hide a weak instability. A mode can be low because its atoms are heavy, so these shares needn't show which atom is held most loosely.", "At 600 K its phonons are strongly damped. Heat then also shifts their frequencies, which is left out, and can change the value by a third or more. The widths and the four-phonon share may be too high, and the conductivity too low, since the crystal has stiff bonds, with phonons up to 3557 cm⁻¹, and where such bonds swing, as in a molecular ion, this method can overstate four-phonon scattering. Hydrogen's zero-point motion is large, and its effect on the force constants is left out. In our test, r²SCAN gave LiH 1.5 times its measured conductivity, and NaH 3 times a pressed pellet's.", "A separate calculation of its harmonic spectrum, by frozen waves, found no imaginary mode at its own wavevectors.", "The remaining notes are on the crystal's structure and ground state.", "Its volume ends 7% smaller than in the measured structure from which it began, which is beyond the usual error."]}, "run_times": {"this_property": ["Drawing of randomly displaced supercells: 3 s on 4 vCPUs (AMD EPYC).", "r²SCAN+rVV10 single point, 54 runs: from 3 s (84 atoms, 6 k-points) to 26 s (112 atoms, 2×2×2 k-mesh) on 16 vCPUs, summing to 6.6 min.", "r²SCAN DFPT permittivity and Born charges with their ground state (28 atoms, 45 k-points, further k-points of its own for the field's response): 7 s on 16 vCPUs (AMD EPYC).", "phono3py and FourPhonon, phonon Boltzmann transport with three-phonon scattering and randomly sampled four-phonon processes, after a fit of force constants to given forces (28 atoms, 225 three-phonon q-points): 5.7 min on 16 vCPUs (AMD EPYC).", "Together these used 3.3 vCPU-hours."]}}